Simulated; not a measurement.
{"formula": "Cu3SbSe4", "space_group": "I-42m", "property": "the elastic constants, and the bulk, shear and Young's moduli", "method": {"name": "small strains, starting from the crystal as relaxed in BEEF-vdW", "program": "VASP 6.6.1", "run_in": "BEEF-vdW", "as_run": ["VASP strained the relaxed crystal, in BEEF-vdW."], "in_general": "The cell is strained slightly along each independent direction, its atoms are relaxed, and the elastic constants are read from the stresses, in the ground state's own method and magnetic order. The moduli are Hill's means for a dense polycrystal at 0 K. They say how a perfect crystal gives at first, and nothing of when it yields or breaks. Our DFT code, VASP or ABINIT gives the forces and stresses, and our own scripts fit the constants to them. Outside our DFT code they also relax the atoms, and they correct VASP's stress for its cutoff."}, "notes": ["VASP strained the relaxed crystal, in BEEF-vdW."], "structure": {"cell": {"a": 5.783, "c": 11.534}, "sites": [["Cu", "2a", 0, 0, 0], ["Cu", "4d", 0, 0.5, 0.25], ["Sb", "2b", 0, 0, 0.5], ["Se", "8i", 0.234, 0.234, 0.1336]], "relaxed_in": "BEEF-vdW", "starting_structure": "a measured one from the Crystallography Open Database"}, "values": {"bulk_modulus_in_GPa": 53, "shear_modulus_in_GPa": 19, "Young's_modulus_in_GPa": 51}, "notes_on_the_results": {"notes": ["Elastic constants in GPa (atoms relaxed under strains of about 2%, x along a and y in the plane of a and b): C₁₁ = 69.2, C₁₂ = 44.7, C₁₃ = 44.4, C₃₃ = 68.1, C₄₄ = 26.1, C₆₆ = 25.0.", "A polycrystal, by Hill's mean: bulk modulus 52.6 GPa, shear modulus 19.0 GPa, Young's modulus 51.0 GPa, Poisson's ratio 0.34."]}, "run_times": {"this_calculation": ["The learned potential PET-OMat, finite-difference Hessian to precondition DFT's relaxation, 4 runs (8 atoms): 8 s each on 4 vCPUs (Intel Xeon), summing to 32 s.", "VASP, BEEF-vdW relaxation in a fixed cell for the elastic constants, 4 runs (8 atoms, 12×12×12 k-mesh, 3 steps): 19 to 46 min each on 16 vCPUs, summing to 2.0 h.", "Together these used 32 vCPU-hours."]}}